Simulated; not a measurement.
{"formula": "Sr3Ge2Si2", "space_group": "C2/m", "property": "electric field gradients and quadrupole couplings", "method": {"name": "r²SCAN", "program": "dft", "known_error": "In our tests on 74 crystals, 83 quadrupole couplings of various elements lay typically 10% from the measured ones, and within 25% four times in five, though small ones can be far off."}, "notes": ["The gradients are for atoms at rest. Vzz is the tensor's principal value of largest size. A coupling is the size of eQVzz/h, for the isotope's tabulated quadrupole moment Q (Stone, IAEA, INDC(NDS)-0833, 2021). A site's number counts its element's sites in the structure's order."], "caution": "Some of these results are doubtful; see the notes after them.", "structure": {"cell": {"a": 11.45, "b": 4.584, "c": 8.022, "beta": 117.55}, "sites": [["Sr", "2a", 0, 0, 0], ["Sr", "4i", 0.1805, 0, 0.633], ["Ge", "4i", 0.4831, 0, 0.6627], ["Si", "4i", 0.302, 0, 0.0685]], "relaxed_in": "r²SCAN", "starting_structure": "a calculated one from the Alexandria database"}, "values": {"sites": {"Sr1": {"Vzz_1e21_V_per_m2": -3.7, "asymmetry": 0.55, "isotope": "87Sr", "quadrupole_coupling_size_MHz": 27.3, "highest_NQR_line_MHz": 4.44}, "Sr2": {"Vzz_1e21_V_per_m2": -3.0, "asymmetry": 0.46, "isotope": "87Sr", "quadrupole_coupling_size_MHz": 22.2, "highest_NQR_line_MHz": 3.63}, "Ge": {"Vzz_1e21_V_per_m2": -11.4, "asymmetry": 0.98, "isotope": "73Ge", "quadrupole_coupling_size_MHz": 54.1, "highest_NQR_line_MHz": 8.27}, "Si": {"Vzz_1e21_V_per_m2": 4.79, "asymmetry": 0.73}}}, "ground_state": {"method": "r²SCAN", "program": "dft", "energy_above_hull_meV_per_atom": 40, "magnetic_order": "none"}, "notes_on_the_results": {"notes": ["By Löwdin's projections, Ge's p orbital along the axis of Vzz holds 1.19 electrons, and the two across it 0.90 each on average. These counts move charge from anions to cations, so they compare only between sites with like neighbours, and to about 0.03 electron. In our tests such counts followed large changes of a gradient, but not always those of about 10%.", "At Sr1, Sr2 and Si, a coarser mesh of k-points may change the gradient by up to a quarter, or by 0.04 × 10²¹ V/m² where it is small.", "Where the asymmetry is near 1, Vzz's sign and axis say little."]}, "run_times": {"this_property": ["r²SCAN single point with electric field gradients, 2 runs (7 atoms): 9 s (960 k-points) and 55 s (2,112 k-points) on 16 vCPUs.", "r²SCAN single point (7 atoms, 480 k-points): 9 s on 16 vCPUs (AMD EPYC).", "Together these used 19 vCPU-minutes."]}}